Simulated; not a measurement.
{"material": "amorphous Fe₅₀Co₄₀B₁₀", "nominal_atomic_percent": {"B": 10.0, "Co": 40.0, "Fe": 50.0}, "how_its_cells_were_made": "The learned potential PET-OMat-S 1.0 cooled 4 melts of about 100 atoms (starting temperature 2600 to 2800 K) at 73 to 78 K/ps, with its pressure corrected to DFT's, to 45% of their starting temperature, and then to 300 K in a few ps. VASP, in r²SCAN at one k-point, with collinear spin from a ferromagnetic start, then relaxed each glass's atoms and volume at 0 K. So fast a quench leaves more disorder than a real glass has, and the composition may really crystallise or unmix.", "cell": "Number 1 of 4. One cell's values scatter about the glass's.", "atoms_in_the_cell": {"B": 10, "Co": 40, "Fe": 50}, "structure": {"method": "A learned potential's quench, relaxed in r²SCAN by VASP.", "cubic_cell_side_angstrom": 10.31, "positions_angstrom": {"B": [[3.88, 9.62, 1.28], [0.53, 10.17, 2.11], [1.44, 5.33, 9.37], [7.74, 5.49, 0.08], [1.75, 7.21, 1.85], [6.43, 7.88, 5.97], [6.71, 1.51, 1.07], [3.65, 3.96, 6.17], [5.65, 8.97, 9.18], [3.19, 4.14, 4.48]], "Co": [[9.92, 7.84, 1.66], [9.66, 1.52, 9.06], [1.27, 7.37, 9.92], [9.65, 8.11, 8.68], [3.88, 0.46, 4.64], [4.94, 2.75, 4.6], [0.92, 6.98, 5.38], [4.57, 2.42, 9.09], [10.14, 3.76, 1.35], [8.82, 3.84, 9.3], [5.42, 0.32, 0.03], [2.42, 0.08, 6.62], [0.86, 3.49, 9.66], [7.66, 10.04, 9.57], [5.14, 2.82, 1.19], [1.42, 3.94, 3.36], [5.39, 6.65, 3.02], [3.08, 6.2, 6.36], [5.79, 9.15, 3.85], [8.88, 1.0, 4.98], [6.23, 0.67, 7.81], [0.88, 1.22, 0.52], [2.47, 0.41, 2.43], [1.5, 4.72, 5.63], [8.78, 9.99, 7.38], [5.03, 5.05, 5.02], [7.85, 7.64, 0.29], [4.59, 4.93, 7.74], [8.13, 6.25, 8.59], [7.47, 3.39, 5.08], [3.12, 2.33, 3.3], [7.08, 2.11, 9.44], [3.57, 8.54, 2.98], [8.81, 1.59, 1.06], [7.43, 7.93, 2.7], [6.37, 4.24, 3.14], [4.75, 7.35, 5.08], [9.22, 9.9, 3.18], [5.17, 9.6, 6.2], [2.43, 4.12, 7.88]], "Fe": [[2.42, 2.87, 1.19], [0.28, 1.12, 6.8], [2.79, 8.56, 5.26], [5.67, 6.76, 9.42], [8.65, 7.21, 6.47], [2.05, 1.84, 8.43], [3.73, 6.81, 1.13], [2.18, 2.46, 5.65], [8.25, 2.08, 7.16], [0.34, 5.92, 2.85], [6.36, 4.34, 9.23], [10.09, 2.9, 5.13], [7.75, 9.26, 5.19], [1.84, 9.09, 0.95], [0.41, 5.96, 7.66], [7.4, 9.95, 1.66], [4.19, 1.82, 6.77], [2.75, 6.27, 3.71], [8.84, 3.7, 3.23], [1.24, 0.47, 4.51], [5.03, 0.67, 2.48], [0.1, 9.08, 5.95], [6.06, 3.27, 6.98], [3.65, 8.57, 9.76], [3.96, 10.27, 8.26], [7.53, 3.57, 1.11], [4.01, 4.51, 2.53], [5.6, 8.4, 1.15], [3.11, 6.36, 8.88], [9.69, 9.66, 0.27], [3.97, 4.54, 10.19], [4.58, 7.8, 7.49], [0.3, 1.89, 2.83], [5.95, 5.51, 1.12], [1.06, 9.9, 8.76], [9.26, 7.61, 4.07], [7.24, 6.13, 4.57], [7.3, 1.69, 3.15], [1.89, 5.26, 1.1], [6.43, 1.12, 5.4], [6.38, 6.02, 6.92], [1.92, 8.04, 7.56], [7.07, 8.42, 7.85], [3.15, 0.82, 0.08], [1.16, 8.49, 3.41], [0.17, 3.45, 7.4], [8.29, 5.83, 2.15], [9.83, 5.82, 0.04], [8.32, 4.6, 6.96], [9.57, 5.29, 5.02]]}}, "density": {"method": "The volume that VASP's r²SCAN gave after the learned potential's quench.", "known_error": "Against 31 measured amorphous metals it was 3% high on average, and its root-mean-square error in a change was 9%.", "g_per_cm3": 7.97}}